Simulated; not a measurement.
{"formula": "Zr2N", "space_group": "R-3m", "property": "Bader charges", "method": {"name": "r²SCAN, with Bader's analysis of the density", "program": "our DFT code", "known_error": "In our tests on over 100 crystals, our DFT code's and VASP's mean charges of an element differed by 0.01 e in the median, and by about 0.3 e at most, in perchlorates, where our DFT code's match a calculation with all the electrons."}, "notes": ["A Bader charge is not an oxidation state: in a salt it's usually smaller, and in an alloy it also counts how the atoms share the space.", "Our own script averages the atoms' charges, and gives any maximum of the density on a bond between two like atoms of a non-metal or metalloid to those atoms.", "Electrons between the atoms, as in an electride, count as an atom's unless the density has a maximum there."], "caution": "The crystal's structure or ground state is in some doubt; see the notes after the results.", "values": {"mean_charges_e": {"Zr": 1.01, "N": -2.02}, "mean_basin_volumes_Å3": {"Zr": 18.3, "N": 12.6}}, "structure": {"cell": {"a": 3.28, "c": 15.842}, "sites": [["Zr", "6c", 0, 0, 0.2549], ["N", "3a", 0, 0, 0]], "relaxed_in": "r²SCAN", "starting_structure": "a calculated one from the Alexandria database"}, "ground_state": {"method": "r²SCAN", "program": "our DFT code", "energy_above_hull_meV_per_atom": 76, "magnetic_order": "antiferromagnetic"}, "notes_on_the_results": {"notes": ["The remaining notes are on the crystal's structure and ground state.", "The crystal lies 76 meV per atom above another structure of this formula, one from the Materials Project in space group P4_2/mnm.", "Only some starts reach its moments, and DFT often gives such a metal moments that the real one lacks, so this one's may not be real."]}, "run_times": {"this_property": ["Our DFT code, r²SCAN single point with Bader charges (6 atoms, 2,000 k-points, spin-polarised): 10 s on 16 vCPUs (AMD EPYC)."]}}